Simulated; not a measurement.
{"formula": "Sr2BiTe", "space_group": "Cmcm", "property": "plasma frequency and Fermi velocity", "method": {"name": "r²SCAN+rVV10", "program": "The DFT code and BoltzTraP2 26.3.1", "known_error": "In our tests on 28 metals, its plasma frequencies missed the measured ones by 13% in the median and were mostly too high, most of all in the magnets Fe and FeSn, at 1.7 and 2.6 times the measured."}, "notes": ["BoltzTraP2 interpolated the bands from 868 irreducible k-points. The sums over the Fermi surface are at 300 K, without spin–orbit coupling. The plasma frequency is Drude's, unscreened. All electrons are taken to have one mean free path λ, which isn't calculated. Correlations that make electrons heavier are left out."], "values": {"plasma_frequency_eV": 2.29, "rms_fermi_velocity_1e5_m_per_s": 4.02, "resistivity_times_mean_free_path_1e-16_ohm_m2": 41.8, "lowest_plasma_frequency_eV": 0.99, "highest_plasma_frequency_eV": 3.46, "resistivity_times_mean_free_path_along_best_axis_1e-16_ohm_m2": 19.2, "resistivity_times_mean_free_path_along_worst_axis_1e-16_ohm_m2": 197}, "structure": {"cell": {"a": 4.788, "b": 26.114, "c": 4.701}, "sites": [["Sr", "4c", 0, 0.0626, 0.25], ["Sr", "4c", 0, 0.3148, 0.25], ["Bi", "4c", 0, 0.4502, 0.25], ["Te", "4c", 0, 0.188, 0.25]], "relaxed_in": "r²SCAN+rVV10", "starting_structure": "a calculated one from the Alexandria database"}, "ground_state": {"method": "r²SCAN+rVV10", "program": "dft", "energy_above_hull_meV_per_atom": 102, "magnetic_order": "none"}, "notes_on_the_results": {"notes": ["The plasma frequency is 3.46 eV along c, 1.68 along a and 0.99 along b, with a root mean square of 2.29. On their own k-mesh, these sums have 0.46 states per eV and atom at the Fermi level.", "The resistivity times λ is 19.2 × 10⁻¹⁶ Ω m² along c, 69.1 along a and 197 along b, with a harmonic mean of 41.8.", "The remaining notes are on the crystal's structure and ground state.", "Spin–orbit coupling takes the ground state's density of states at the Fermi level from 0.47 to 0.25 per eV per atom."]}, "run_times": {"this_property": ["r²SCAN+rVV10 single point with band energies, 7 runs (8 atoms, 144 k-points): from 9 s (bands at 60 k-points) to 40 s (bands at 868 k-points) on 16 vCPUs, summing to 2.3 min.", "BoltzTraP2, band interpolation and Boltzmann transport, 4 runs (8 atoms, 3 bands): from 3 s (132 irreducible k-points) to 7 s (868 irreducible k-points) on 4 vCPUs (AMD EPYC), summing to 17 s.", "Together these used 38 vCPU-minutes."]}}